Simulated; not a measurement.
{"formula": "LaY(PO4)2", "space_group": "P-3m1", "property": "elastic stiffness", "method": {"name": "r²SCAN, from the stresses under strains of about 1% with the atoms relaxed, at 0 K", "program": "dft", "known_error": "In our tests of r²SCAN on semiconductors and insulators without moments, the bulk modulus was typically 6% from the measured one (167 crystals), and the shear modulus 4%, mostly too high (57)."}, "notes": ["The constants are the independent ones, in Voigt's notation, with x along a and y in the plane of a and b.", "The first three moduli are a polycrystal's, as Hill's means of Reuss's and Voigt's bounds, and they give the sound speeds and the Debye temperature. The hydrostatic bulk modulus is a single crystal's, in the limit of zero pressure. The minimum conductivity is Cahill's estimate of what vibrations alone would carry in the same solid fully disordered, at high temperature, and isn't the crystal's.", "An elastically stable crystal can still have unstable vibrations.", "The remaining notes are on the crystal's structure and ground state.", "The gap in r²SCAN is typically 20 to 30% too narrow, by our tests."], "caution": "Some of these results are doubtful; see the notes after them.", "values": {"bulk_modulus_GPa": 110, "shear_modulus_GPa": 41.8, "young_modulus_GPa": 111, "poisson_ratio": 0.33, "elastically_stable": true, "elastic_constants_GPa": {"C11": 182, "C12": 91.2, "C13": 68.0, "C33": 179, "C44": 52.4, "C14": 30.6}, "density_g_per_cm3": 4.03, "hydrostatic_bulk_modulus_GPa": 110, "bulk_modulus_bounds_GPa": [110, 111], "shear_modulus_bounds_GPa": [32.7, 51.0], "universal_anisotropy_index": 2.8, "bulk_over_shear_modulus": 2.64, "young_moduli_along_x_y_z_GPa": [87.5, 87.5, 145], "linear_compressibilities_along_x_y_z_per_TPa": [2.81, 2.81, 3.46], "longitudinal_sound_speed_km_per_s": 6.42, "transverse_sound_speed_km_per_s": 3.22, "mean_sound_speed_km_per_s": 3.61, "debye_temperature_K": 443, "minimum_lattice_thermal_conductivity_W_per_m_K": 1.2}, "structure": {"cell": {"a": 5.247, "c": 7.218}, "sites": [["La", "1a", 0, 0, 0], ["Y", "1b", 0, 0, 0.5], ["P", "2d", "1/3", "2/3", 0.2096], ["O", "2d", "1/3", "2/3", 0.9989], ["O", "6i", 0.1741, 0.8259, 0.2825]], "relaxed_in": "r²SCAN", "starting_structure": "a calculated one from the Alexandria database"}, "ground_state": {"method": "r²SCAN", "program": "dft", "energy_above_hull_meV_per_atom": 111, "magnetic_order": "none"}, "notes_on_the_results": {"notes": ["The crystal is so anisotropic that its polycrystal's shear modulus, and what follows from that, is only a rough guide."]}, "run_times": {"this_property": ["r²SCAN relaxation in a fixed cell for the elastic constants, 4 runs (12 atoms, 144 k-points, 5 steps): 10 to 13 s each on 16 vCPUs, summing to 44 s.", "r²SCAN relaxation in a fixed cell for the elastic constants (12 atoms, 144 k-points, 1 step): 8 s on 4 vCPUs (AMD EPYC).", "Together these used 12 vCPU-minutes."]}}